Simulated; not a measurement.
{"formula": "Ba5YSe6", "space_group": "C2/m", "property": "plasma frequency and Fermi velocity", "method": {"name": "r²SCAN+rVV10", "program": "The DFT code and BoltzTraP2 26.3.1", "known_error": "In our tests on 28 metals, its plasma frequencies missed the measured ones by 13% in the median and were mostly too high, most of all in the magnets Fe and FeSn, at 1.7 and 2.6 times the measured."}, "notes": ["BoltzTraP2 interpolated the bands from 165 irreducible k-points. The sums over the Fermi surface are at 300 K, without spin–orbit coupling. The plasma frequency is Drude's, unscreened. All electrons are taken to have one mean free path λ, which isn't calculated. Correlations that make electrons heavier are left out."], "values": {"plasma_frequency_eV": 2.27, "rms_fermi_velocity_1e5_m_per_s": 5.32, "resistivity_times_mean_free_path_1e-16_ohm_m2": 52.2, "lowest_plasma_frequency_eV": 2.07, "highest_plasma_frequency_eV": 2.61, "resistivity_times_mean_free_path_along_best_axis_1e-16_ohm_m2": 40.9, "resistivity_times_mean_free_path_along_worst_axis_1e-16_ohm_m2": 61.0}, "structure": {"cell": {"a": 7.898, "b": 13.648, "c": 7.869, "beta": 109.58}, "sites": [["Ba", "2a", 0, 0, 0], ["Ba", "4g", 0, 0.3284, 0], ["Ba", "4h", 0, 0.1655, 0.5], ["Y", "2d", 0, 0.5, 0.5], ["Se", "4i", 0.2735, 0, 0.7361], ["Se", "8j", 0.2307, 0.3466, 0.7322]], "relaxed_in": "r²SCAN+rVV10", "starting_structure": "a calculated one from the Alexandria database"}, "ground_state": {"method": "r²SCAN+rVV10", "program": "dft", "energy_above_hull_meV_per_atom": 26, "magnetic_order": "none"}, "notes_on_the_results": {"notes": ["The plasma frequency is 2.61 eV at 12° from [101], 2.09 at 12° from [10−1] and 2.07 along b, with a root mean square of 2.27. On their own k-mesh, these sums have 0.23 states per eV and atom at the Fermi level.", "The resistivity times λ is 40.9 × 10⁻¹⁶ Ω m² at 12° from [101], 60.2 at 13° from [10−1] and 61.0 along b, with a harmonic mean of 52.2.", "The remaining notes are on the crystal's structure and ground state.", "The ground state's Fermi level lies about 0.6 eV above a gap of about 2.1 eV, with 1 electron between them for every 12 atoms."]}, "run_times": {"this_property": ["r²SCAN+rVV10 single point with band energies, 3 runs (12 atoms, 5×5×5 k-mesh): from 15 s (bands at 64 k-points) to 25 s (bands at 320 k-points) on 16 vCPUs (AMD EPYC), summing to 62 s.", "BoltzTraP2, band interpolation and Boltzmann transport, 2 runs (12 atoms, 3 bands): 3 s (64 irreducible k-points) and 3 s (165 irreducible k-points) on 4 vCPUs (Intel Xeon).", "Together these used 17 vCPU-minutes."]}}